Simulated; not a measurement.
{"formula": "AlVO4", "space_group": "P6_3mc", "property": "Seebeck coefficient against doping and temperature", "of": {"carriers": "holes"}, "method": {"name": "Boltzmann equation at a constant relaxation time, on r²SCAN's bands with spin–orbit coupling", "program": "The DFT code and BoltzTraP2 26.3.1", "known_error": "In our only tests with gaps over 1 eV in r²SCAN, on three oxides and TiCoSb, whose gaps reach 2.2 eV, it fell short of all 14 measured coefficients, typically by a third. Our checks add no k-points between the lines that a note describes, so a value can occasionally be off by several times what they show, above all where many bands cross near an edge, as in a supercell."}, "notes": ["Each mass is that of one parabolic band with as many holes and the same conductivity or Seebeck coefficient.", "The values without an axis are for grains of all orientations side by side.", "While one sign of carrier conducts, the coefficient depends on how the relaxation time changes with energy, and not on its length. The second set of values has scattering in proportion to the density of states, which in doped crystals missed measurements by more, nearly always falling short, and sometimes had the wrong sign.", "Doping only moves the Fermi level in the static crystal's bands, which is crude at 10²¹ per cm³. Phonon drag and polarons are left out, and whether the crystal can be so doped or so heated isn't calculated.", "The remaining notes are on the crystal's structure and ground state.", "In our tests on thirteen oxides of pentavalent V, the gap in r²SCAN was from 13% narrower than the measured one to 30% wider, and more often wider."], "caution": "Some of these results are doubtful; see the notes after them.", "structure": {"cell": {"a": 5.624, "c": 9.169}, "sites": [["Al", "2b", "1/3", "2/3", 0], ["V", "2b", "1/3", "2/3", 0.3754], ["O", "2b", "1/3", "2/3", 0.1903], ["O", "6c", 0.4977, 0.5023, 0.4369]], "relaxed_in": "r²SCAN", "starting_structure": "a calculated one from the Open Quantum Materials Database"}, "values": {"net_doping_per_cm3": [1e+18, 1e+19, 1e+20, 1e+21], "seebeck_coefficient_microvolt_per_K": {"300 K": [772, 574, 375, 178], "600 K": [827, 629, 430, 232], "900 K": [857, 659, 460, 261]}, "seebeck_coefficient_with_scattering_by_density_of_states_microvolt_per_K": {"300 K": [767, 569, 371, 177], "600 K": [828, 629, 431, 233], "900 K": [858, 659, 461, 262]}, "seebeck_coefficient_by_axis_microvolt_per_K": {"a": {"300 K": [766, 568, 370, 173], "600 K": [824, 625, 427, 229], "900 K": [856, 657, 459, 260]}, "c": {"300 K": [781, 583, 384, 185], "600 K": [833, 634, 436, 236], "900 K": [859, 661, 462, 262]}}, "conductivity_over_relaxation_time_1e18_per_ohm_m_s": {"300 K": [0.011, 0.11, 1.1, 11], "600 K": [0.01, 0.1, 1.0, 10], "900 K": [0.0096, 0.096, 0.96, 9.5]}, "conductivity_over_relaxation_time_by_axis_1e18_per_ohm_m_s": {"a": {"300 K": [0.011, 0.11, 1.1, 10], "600 K": [0.0093, 0.093, 0.93, 9.1], "900 K": [0.0086, 0.086, 0.86, 8.4]}, "c": {"300 K": [0.013, 0.13, 1.3, 13], "600 K": [0.012, 0.12, 1.2, 12], "900 K": [0.012, 0.12, 1.2, 12]}}, "fermi_level_below_the_valence_band_top_eV": {"300 K": [-0.17, -0.11, -0.05, 0.02], "600 K": [-0.39, -0.27, -0.15, -0.02], "900 K": [-0.62, -0.45, -0.27, -0.08]}, "conductivity_mass_in_electron_masses": {"300 K": [2.5, 2.5, 2.5, 2.6], "600 K": [2.7, 2.7, 2.7, 2.8], "900 K": [2.9, 2.9, 2.9, 3.0]}, "seebeck_mass_in_electron_masses": {"300 K": [8.7, 8.6, 8.6, 7.9], "600 K": [6.6, 6.6, 6.6, 6.3], "900 K": [5.6, 5.6, 5.5, 5.3]}, "highest_power_factor_over_relaxation_time_1e10_W_per_m_K2_s": {"300 K": 35, "600 K": 55, "900 K": 65}, "doping_at_that_power_factor_per_cm3": {"300 K": 1e+21, "600 K": 1e+21, "900 K": 1e+21}, "seebeck_coefficient_at_that_power_factor_microvolt_per_K": {"300 K": 178, "600 K": 232, "900 K": 261}, "gap_of_these_bands_eV": 3.76}, "ground_state": {"method": "r²SCAN", "program": "dft", "energy_above_hull_meV_per_atom": 39, "magnetic_order": "none"}, "notes_on_the_results": {"notes": ["The bands have a gap of 3.76 eV, against a gap of 3.77 eV without spin–orbit coupling.", "Within 0.3 eV of their top, the valence bands have maxima at Γ (one valley, shared by 2 bands), at A (one valley, 0.01 eV lower) and at Γ (one valley, 0.02 eV lower). Valleys with a barrier of under 15 meV between them count as one. Where two bands cross, the interpolation can make the crossing look like a valley.", "The sums count the calculated bands' states within 1.2 eV of the band edges, with BoltzTraP2's limit on the Fermi function's argument (fd._FD_XMAX) set to 60. For the second set, our script finds the mean squared velocity at each energy in bins of 0.005 meV, on up to eight randomly shifted k-meshes.", "BoltzTraP2 interpolated the bands from 207 k-points that symmetry leaves distinct, and misses further points near the edges by about 1 meV. The crystal's lattice planes lie up to 9.2 Å apart, so each k-point near a band edge was put on a line of 16 across the zone, at right angles to those planes. As a check, the sums were repeated with lines of half as many, and with a Fourier series that is smoother from one line to the next, each time with other random shifts. That changes the given tables of Seebeck coefficients and conductivities by 3% or less, with a coefficient's size taken as at least 86 μV/K and at most 500.", "The highest power factor is sought among the dopings of 10¹⁷ to 10²¹ per cm³ that give the coefficient the carriers' own sign, and leave the Fermi level within 0.5 eV of the gap. At 300, 600 and 900 K it is still rising at one of those limits.", "The remaining notes are on the crystal's structure and ground state.", "The crystal lies 39 meV per atom above another structure of this formula, one from the Materials Project in space group P-1."]}, "run_times": {"this_property": ["r²SCAN+SOC single point with band energies, 2 runs (12 atoms, 48 k-points): 11 s (bands at 24 k-points) and 37 s (bands at 112 k-points) on 16 vCPUs (AMD EPYC).", "r²SCAN+SOC single point with band energies (12 atoms, 48 k-points, bands at 109 k-points): 2.4 min on 4 vCPUs (Intel Xeon).", "BoltzTraP2, band interpolation and Boltzmann transport, 3 runs (12 atoms, 22 bands): from 21 s to 29 s (both of those: 207 irreducible k-points) on 4 vCPUs (AMD EPYC), summing to 75 s.", "BoltzTraP2, band interpolation and search for valleys (12 atoms, 22 bands, 104 irreducible k-points): 2 s on 4 vCPUs (AMD EPYC).", "Together these used 27 vCPU-minutes."]}}